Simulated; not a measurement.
{"formula": "Y6Ag5Al", "space_group": "Cmmm", "property": "orbital make-up of the electronic states", "method": {"name": "r²SCAN, with Löwdin's projections of the states", "program": "our DFT code", "known_error": "In our tests on 61 crystals, our DFT code and VASP agreed within 0.05 eV on a centre and 1 point on a share nine times in ten, but another choice of orbitals often changes a share by 10 to 60% of itself, and typically moves a centre by 0.1 eV, or by 0.3 for an early metal's d and 0.7 for a metal's p."}, "notes": ["Our DFT code projects the states on free atoms' orbitals, made orthogonal by Löwdin's method, and our own script averages over energy, so counts and shares are approximate.", "A shell's centre is the mean energy of the middle 80% of its filled states, over all its element's atoms, and its marks are the means around their 10% and 90% points. Its count includes its share of the bonds, so a formally empty shell has one too.", "Energies are from the Fermi level, and states are counted down to −12 eV, or −17 for Y 4d and Al 3p. A shell may have gaps between its marks, so its centre is a mean and needn't be a level. Weight in a distant band can pull a mark far out, and the centre too.", "Densities of states are of both spins, and are converged to about 5%, except beside narrow peaks and in dips. Those at the Fermi level are averaged over about 0.1 eV, so beside a steep edge they take in its tail.", "The rest of the states lies in shells that aren't named, such as most elements' outer s, or in no orbital, as between the atoms. Most metals' empty p shells aren't projected on, so their neighbours' counts and shares take in part of that weight.", "The d shell of Y is wide enough to take in part of the neighbours' states, so its weight in the filled states and at the Fermi level can be too high."], "structure": {"cell": {"a": 5.105, "b": 15.363, "c": 7.308}, "sites": [["Y", "4k", 0, 0, 0.247], ["Y", "8n", 0, 0.3326, 0.2503], ["Ag", "2b", 0.5, 0, 0], ["Ag", "4i", 0, 0.1682, 0], ["Ag", "4j", 0, 0.1596, 0.5], ["Al", "2c", 0.5, 0, 0.5]], "relaxed_in": "r²SCAN", "starting_structure": "a calculated one from the Alexandria database"}, "values": {"filled_shells": {"Y 4d": {"electrons_per_atom": 2.1, "centre_eV": -1.95, "lower_mark_eV": -5.2, "upper_mark_eV": -0.3}, "Ag 4d": {"electrons_per_atom": 9.7, "centre_eV": -5.25, "lower_mark_eV": -5.6, "upper_mark_eV": -4.8}, "Al 3p": {"electrons_per_atom": 2.6, "centre_eV": -1.84, "lower_mark_eV": -4.4, "upper_mark_eV": -0.4}}, "states_at_the_fermi_level_per_eV_per_atom": 0.59, "mean_states_per_eV_per_atom_in_ranges_from_the_fermi_level": {"−1.5 to 0 eV": 0.6, "−0.3 to 0 eV": 0.51, "0 to 0.3 eV": 0.71, "0 to 1.5 eV": 0.86}, "shares_at_the_fermi_level_percent": {"Y 4d": 65, "Al 3p": 8, "Ag 4d": 4, "the rest": 23}, "states_at_the_fermi_level_per_eV_per_atom_of_its_element": {"Y 4d": 0.77, "Ag 4d": 0.052, "Al 3p": 0.55}}, "ground_state": {"method": "r²SCAN", "program": "our DFT code", "energy_above_hull_meV_per_atom": 3, "magnetic_order": "none"}, "notes_on_the_results": {"notes": ["Within 1.5 eV of the Fermi level the density of states, per eV and atom and averaged over about 0.1 eV, is highest (1.50) at +0.60 eV. It stays above half of that from +0.28 to +0.78 eV. Within 1.5 eV of the Fermi level it is lowest (0.22) at +0.90 eV."]}, "run_times": {"this_property": ["Our DFT code, r²SCAN single point with density of states (12 atoms, 320 k-points, 1,764-point k-mesh for the density of states): 53 s on 16 vCPUs (AMD EPYC)."]}}